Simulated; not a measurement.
{"formula": "CsAuSb2", "space_group": "C2/m", "property": "relaxed structure and formation energy", "method": {"name": "r²SCAN+rVV10", "program": "dft"}, "notes": ["A learned potential took the relaxation's first steps, and DFT finished it. No distortion of lower symmetry was looked for, except any that an order of spins or orbitals brings, so the crystal may be unstable against one.", "The values with spin–orbit coupling rest on a further run, with no atom moved. All the others leave it out.", "The hull is built from a list of measured and predicted phases of these elements, in the same method. Most of those were relaxed by a learned potential and then loosely by DFT, which in a few left the potential's cell as it was.", "In our tests the cohesive energies of 22 transition metals missed by 0.4 eV per atom on average, and a compound carries its elements' errors in proportion.", "The formation energy is relative to bcc Cs, fcc Au and rhombohedral Sb."], "caution": "Some of these results are doubtful; see the notes after them.", "values": {"formation_energy_eV_per_atom": -0.374, "energy_above_hull_meV_per_atom": 26, "cohesive_energy_eV_per_atom": 2.92, "band_gap_eV": 0.0, "states_at_fermi_level_per_eV_per_atom": 0.03, "unenhanced_sommerfeld_coefficient_mJ_per_K2_per_mol_of_atoms": 0.08, "density_g_per_cm3": 6.51, "volume_Å3_per_atom": 36.54, "magnetic_order": "none", "formation_energy_with_spin_orbit_eV_per_atom": -0.365, "band_gap_with_spin_orbit_eV": 0.0, "states_at_fermi_level_with_spin_orbit_per_eV_per_atom": 0.03, "dimensions_of_bonding": 3, "is_polar": false, "nearest_neighbours_Å": {"Au–Sb": 2.65, "Cs–Au": 3.58}, "neighbours": {"Cs": "4 Au at 3.58 Å, 6 Sb (2 at 3.82 and 4 at 4.04 Å) and 2 Cs at 4.24 Å [4 more Sb at 4.84 Å]", "Au": "2 Sb at 2.65 Å (180° apart) and 4 Cs at 3.58 Å", "Sb": "1 Au at 2.65 Å, 2 Sb at 2.86 Å and 3 Cs (1 at 3.82 and 2 at 4.04 Å) [2 more Cs at 4.84 Å]"}, "lowest_mixture_of_other_formulas": [{"formula": "CsAuSb", "space_group": "Cmce", "share_of_atoms": 0.75, "formation_energy_eV_per_atom": -0.525, "structure_is_by_analogy": true}, {"formula": "Sb", "share_of_atoms": 0.25}], "energy_above_that_mixture_meV_per_atom": 20}, "structure": {"cell": {"a": 11.98, "b": 4.235, "c": 5.783, "beta": 95}, "sites": [["Cs", "2a", 0, 0, 0], ["Au", "2d", 0, 0.5, 0.5], ["Sb", "4i", 0.2839, 0, 0.3547]], "relaxed_in": "r²SCAN+rVV10", "before_relaxation": {"source": "a calculated one from the Alexandria database", "space_group": "C2/m", "cell": {"a": 12.088, "b": 4.367, "c": 6.032, "beta": 95.06}, "sites": [["Cs", "2a", 0, 0, 0], ["Au", "2d", 0, 0.5, 0.5], ["Sb", "4i", 0.2833, 0, 0.3607]]}}, "notes_on_the_results": {"notes": ["The states at the Fermi level are averaged over about 0.1 eV. Its bands overlap so little that this average may be what gives it most of them, so they and the Sommerfeld coefficient are only rough.", "The crystal lies 26 meV per atom above another structure of this formula, one built by analogy with a form of CsAuSn₂, in space group Pmma. That structure has a formation energy of −0.399 eV per atom and 34.9 Å³ per atom, and is listed with 8 atoms in its primitive cell. On its own mesh of k-points, that structure's gap is zero in r²SCAN+rVV10.", "The relaxed crystal is itself among the listed phases, one from Alexandria.", "No moments survive from a start with parallel spins.", "It has no gap, as the valence and conduction bands overlap, by at least 0.18 eV.", "With spin–orbit coupling it has no gap, as the valence and conduction bands overlap by at least 0.16 eV. Without it there is none, as they overlap by at least 0.18 eV. The two overlaps come from different k-points, so a change in them needn't all be the coupling's.", "Its bands, in r²SCAN+rVV10, touch or overlap only slightly, and that functional can close a real gap."], "on_the_method": {"known_error": "On compounds with a large volume per atom in our tests, it missed measured formation enthalpies by 0.06 eV per atom and volumes by 1.7% on average. Its competing phases and elements may have used any of our builds. Put on one zero, their energies agreed within 0.13 meV per atom in nine of ten, but about one magnetic run in fifty ended in another state."}}, "run_times": {"relaxation_and_ground_state": ["The learned potential PET-MAD, first guess at the structure, which DFT may not use (4 atoms): 19 s on 4 vCPUs (Intel Xeon).", "r²SCAN+rVV10 single point, 3 runs (4 atoms): from 11 s (240 k-points, light settings) to 20 s (240 k-points, spin-polarised, light settings) on 4 vCPUs (Intel Xeon), summing to 49 s.", "r²SCAN+rVV10 relaxation (4 atoms, 128 k-points, 8 steps): 31 s on 4 vCPUs (Intel Xeon).", "r²SCAN+rVV10 relaxation, 2 runs (4 atoms): 9 s (288 k-points, 8 steps) and 42 s (1,728 k-points, 5 steps) on 16 vCPUs (Intel Xeon).", "r²SCAN+rVV10 single point with band energies, 2 runs (4 atoms, 320 k-points): 6 s (bands at 429 k-points) and 14 s (bands at 1,527 k-points) on 16 vCPUs.", "r²SCAN+rVV10 single point with band energies, 2 runs (4 atoms, 320 k-points): 15 s (bands at 11 k-points) and 23 s (bands at 32 k-points) on 4 vCPUs (Intel Xeon).", "r²SCAN+rVV10 single point with density of states (4 atoms, 1,152 k-points): 12 s on 16 vCPUs (Intel Xeon).", "r²SCAN+rVV10+SOC single point with density of states (4 atoms, 1,152 k-points): 62 s on 16 vCPUs (Intel Xeon).", "r²SCAN+rVV10+SOC single point with band energies (4 atoms, 1,152 k-points, bands at 11 k-points): 16 s on 16 vCPUs (AMD EPYC).", "Together these used 52 vCPU-minutes."]}}